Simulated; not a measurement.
{"formula": "Bi8Te3", "space_group": "R-3m", "property": "shifts of the vibrations at Γ with pressure", "method": {"name": "harmonic modes at Γ, from force constants by displacements in r²SCAN+rVV10, in cells with 2% less and more volume, with the shape and atoms relaxed", "program": "The DFT code, with our own scripts for the modes and their slopes", "known_error": "In our only test on a metal, Sb, the slope was nearly twice the measured one, while in 14 insulators without moments, half of 62 measured slopes, all under 10 cm⁻¹ per GPa, were met within 0.4."}, "notes": ["A Grüneisen parameter is −d ln ν/d ln V, and a slope is that times the frequency over the bulk modulus, both at zero pressure and 0 K.", "Under 50 cm⁻¹ neither a Grüneisen parameter nor a slope counts as a value, since a small error in the forces can change them much.", "In our tests, two codes' Grüneisen parameters differed by up to 0.15 for lines above 170 cm⁻¹, and mostly by up to 0.4 for those from 90 to 150, and none under 90 was compared. For a line near 90 cm⁻¹ that pressure softens fast, they were −5.9 and −4.4.", "In our tests on 20 non-magnetic metals in r²SCAN, 1.5 times the k-points along each axis changed the highest line's Grüneisen parameter by 3% or less in 18, and by 10 and 14% in the other two.", "The k-points can move a metal's low modes far: in our tests a denser mesh raised one by half in one metal, and made a large imaginary one real in another.", "The vibrations are calculated without spin–orbit coupling, which can shift them with such heavy atoms."], "caution": "Some of these results are doubtful; see the notes after them.", "structure": {"cell": {"a": 4.474, "c": 66.72}, "sites": [["Bi", "6c", 0, 0, 0.0928], ["Bi", "6c", 0, 0, 0.1789], ["Bi", "6c", 0, 0, 0.363], ["Bi", "6c", 0, 0, 0.4506], ["Te", "3a", 0, 0, 0], ["Te", "6c", 0, 0, 0.2784]], "relaxed_in": "r²SCAN+rVV10", "starting_structure": "a calculated one, made by putting other elements into a structure from the Materials Project or the Crystallography Open Database and relaxing it with the learned potential PET-OMat"}, "values": {"highest_mode_slope_cm-1_per_GPa": 1.5, "highest_mode_gruneisen_parameter": 0.3, "least_gruneisen_parameter_of_modes_from_50_cm-1": -0.2, "modes": [{"frequency_cm-1": 19, "symmetry": "Eu", "allowed_in": "infrared", "gruneisen_parameter": null, "slope_cm-1_per_GPa": null, "kinetic_energy_and_motion": "Bi 81%, Te 19%"}, {"frequency_cm-1": 23, "symmetry": "Eg", "allowed_in": "Raman", "gruneisen_parameter": null, "slope_cm-1_per_GPa": null, "kinetic_energy_and_motion": "Bi 97%"}, {"frequency_cm-1": 26, "symmetry": "A2u", "allowed_in": "infrared", "gruneisen_parameter": null, "slope_cm-1_per_GPa": null, "kinetic_energy_and_motion": "Bi 74%, Te 26%"}, {"frequency_cm-1": 31, "symmetry": "A1g", "allowed_in": "Raman", "gruneisen_parameter": null, "slope_cm-1_per_GPa": null, "kinetic_energy_and_motion": "Bi 97%"}, {"frequency_cm-1": 33, "symmetry": "Eu", "allowed_in": "infrared", "gruneisen_parameter": null, "slope_cm-1_per_GPa": null, "kinetic_energy_and_motion": "Bi 99%"}, {"frequency_cm-1": 40, "symmetry": "Eg", "allowed_in": "Raman", "gruneisen_parameter": null, "slope_cm-1_per_GPa": null, "kinetic_energy_and_motion": "Bi 73%, Te 27%"}, {"frequency_cm-1": 47, "symmetry": "A2u", "allowed_in": "infrared", "gruneisen_parameter": null, "slope_cm-1_per_GPa": null, "kinetic_energy_and_motion": "Bi 98%; stretches Bi–Bi"}, {"frequency_cm-1": 60, "symmetry": "A1g", "allowed_in": "Raman", "gruneisen_parameter": 2.1, "slope_cm-1_per_GPa": 3.9, "kinetic_energy_and_motion": "Bi 57%, Te 43%; stretches Bi–Te"}, {"frequency_cm-1": 77, "symmetry": "Eu", "allowed_in": "infrared", "gruneisen_parameter": 2.4, "slope_cm-1_per_GPa": 5.8, "kinetic_energy_and_motion": "Te 70%, Bi 30%; stretches Bi–Te"}, {"frequency_cm-1": 94, "symmetry": "Eg", "allowed_in": "Raman", "gruneisen_parameter": -0.2, "slope_cm-1_per_GPa": -0.6, "kinetic_energy_and_motion": "Bi 58%, Te 42%; stretches Bi–Te"}, {"frequency_cm-1": 100, "symmetry": "Eu", "allowed_in": "infrared", "gruneisen_parameter": 0.7, "slope_cm-1_per_GPa": 2.1, "kinetic_energy_and_motion": "Te 91%; stretches Bi–Te"}, {"frequency_cm-1": 102, "symmetry": "Eg", "allowed_in": "Raman", "gruneisen_parameter": 0.4, "slope_cm-1_per_GPa": 1.2, "kinetic_energy_and_motion": "Bi 72%, Te 28%; stretches Bi–Bi"}, {"frequency_cm-1": 108, "symmetry": "Eu", "allowed_in": "infrared", "gruneisen_parameter": 0.2, "slope_cm-1_per_GPa": 0.8, "kinetic_energy_and_motion": "Bi 98%; stretches Bi–Bi"}, {"frequency_cm-1": 110, "symmetry": "A2u", "allowed_in": "infrared", "gruneisen_parameter": 0.7, "slope_cm-1_per_GPa": 2.5, "kinetic_energy_and_motion": "Te 94%; stretches Bi–Te"}, {"frequency_cm-1": 111, "symmetry": "Eg", "allowed_in": "Raman", "gruneisen_parameter": 0.2, "slope_cm-1_per_GPa": 0.9, "kinetic_energy_and_motion": "Bi 99%; stretches Bi–Bi"}, {"frequency_cm-1": 120, "symmetry": "A1g", "allowed_in": "Raman", "gruneisen_parameter": -0.2, "slope_cm-1_per_GPa": -0.8, "kinetic_energy_and_motion": "Bi 99%; stretches Bi–Bi"}, {"frequency_cm-1": 123, "symmetry": "A2u", "allowed_in": "infrared", "gruneisen_parameter": 0.2, "slope_cm-1_per_GPa": 0.7, "kinetic_energy_and_motion": "Bi 69%, Te 31%; stretches Bi–Te"}, {"frequency_cm-1": 126, "symmetry": "A1g", "allowed_in": "Raman", "gruneisen_parameter": 0.1, "slope_cm-1_per_GPa": 0.2, "kinetic_energy_and_motion": "Bi 99%; stretches Bi–Bi"}, {"frequency_cm-1": 127, "symmetry": "A2u", "allowed_in": "infrared", "gruneisen_parameter": 0.2, "slope_cm-1_per_GPa": 0.8, "kinetic_energy_and_motion": "Bi 72%, Te 28%"}, {"frequency_cm-1": 136, "symmetry": "A1g", "allowed_in": "Raman", "gruneisen_parameter": 0.3, "slope_cm-1_per_GPa": 1.5, "kinetic_energy_and_motion": "Te 53%, Bi 47%; stretches Bi–Te"}], "bulk_modulus_GPa": 32, "percent_change_of_axes_for_1_percent_of_volume": {"a": 0.15, "c": 0.71}}, "ground_state": {"method": "r²SCAN+rVV10", "program": "dft", "energy_above_hull_meV_per_atom": 6, "magnetic_order": "none"}, "notes_on_the_results": {"notes": ["If it's really a metal, free electrons largely hide the infrared lines.", "The lowest frequency is too near zero to tell whether the crystal would distort, since for such a vibration a real one under 20 cm⁻¹ can't be told from an imaginary one.", "A separate calculation of its harmonic spectrum, by frozen waves, found no imaginary mode at its own wavevectors.", "The remaining notes are on the crystal's structure and ground state.", "The ground state's bands, in r²SCAN+rVV10, touch or overlap only slightly, and that functional can close a real gap."]}, "run_times": {"this_property": ["r²SCAN+rVV10 relaxation in a fixed cell, 7 runs (11 atoms, 121 k-points): from 7 s (3 steps) to 30 s (4 steps) on 16 vCPUs, summing to 1.9 min.", "r²SCAN+rVV10 finite-difference Γ-point phonons with their ground state, 3 runs (11 atoms, 242 k-points): 9.2 to 22 min each on 16 vCPUs, summing to 42 min.", "Together these used 12 vCPU-hours."]}}